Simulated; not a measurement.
{"formula": "Mg2Ni", "space_group": "I4/mmm", "property": "relaxed structure and formation energy", "method": {"name": "r²SCAN", "program": "dft", "known_error": "On magnetic metals in our tests, it missed measured formation enthalpies by 0.08 eV per atom and volumes by 2% on average. Its competing phases and elements may have used any of our builds. Put on one zero, their energies agreed within 0.13 meV per atom in nine of ten, but about one magnetic run in fifty ended in another state."}, "notes": ["A learned potential took the relaxation's first steps, and DFT finished it. No distortion of lower symmetry was looked for, except any that an order of spins or orbitals brings, so the crystal may be unstable against one.", "The hull is built from a list of measured and predicted phases of these elements, in the same method. Most of those were relaxed by a learned potential and then loosely by DFT, which in a few left the potential's cell as it was.", "In our tests the cohesive energies of 22 transition metals missed by 0.4 eV per atom on average, and a compound carries its elements' errors in proportion.", "The states at the Fermi level are averaged over about 0.1 eV.", "The formation energy is relative to hcp Mg and ferromagnetic fcc Ni."], "caution": "Some of these results are doubtful; see the notes after them.", "structure": {"cell": {"a": 3.062, "c": 10.544}, "sites": [["Mg", "4e", 0, 0, 0.3591], ["Ni", "2a", 0, 0, 0]], "relaxed_in": "r²SCAN", "before_relaxation": {"source": "a calculated one from the Open Quantum Materials Database", "space_group": "I4/mmm", "cell": {"a": 3.13, "c": 10.132}, "sites": [["Mg", "4e", 0, 0, 0.3565], ["Ni", "2a", 0, 0, 0]]}}, "values": {"formation_energy_eV_per_atom": -0.078, "energy_above_hull_meV_per_atom": 44, "cohesive_energy_eV_per_atom": 2.77, "band_gap_eV": 0.0, "states_at_fermi_level_per_eV_per_atom": 0.4, "unenhanced_sommerfeld_coefficient_mJ_per_K2_per_mol_of_atoms": 0.94, "density_g_per_cm3": 3.6, "volume_Å3_per_atom": 16.48, "magnetic_order": "ferromagnetic", "kind_of_order_is_decided_in_this_method": true, "net_moment_μB_per_formula_unit": 0.33, "dimensions_of_bonding": 3, "is_polar": false, "nearest_neighbours_Å": {"Mg–Ni": 2.63}, "neighbours": {"Mg": "4 Ni at 2.63 Å and 9 Mg (1 at 2.97, 4 at 3.06 and 4 at 3.16 Å)", "Ni": "8 Mg at 2.63 Å and 4 Ni at 3.06 Å"}, "lowest_mixture_of_other_formulas": [{"formula": "MgNi", "space_group": "Fd-3m", "share_of_atoms": 0.667, "formation_energy_eV_per_atom": -0.138, "structure_is_by_analogy": true}, {"formula": "Mg", "share_of_atoms": 0.333}], "energy_above_that_mixture_meV_per_atom": 14}, "measured": ["Measured on Mg2Ni (Mg2Ni type, P6222): density 3.46 g/cm³.", "Measured on Mg2Ni (P6222): formation enthalpy -39.7 kJ/mol (by calorimetry).", "Measured on Mg2Ni (hexagonal, P6222): formation enthalpy -0.179 eV/atom (298 K).", "Measured on Mg2Ni (hexagonal, P6222): formation enthalpy -12.4 kcal/mol (298 K).", "Measured on Mg2Ni (P6222): volume 17.25 Å³/atom (diffraction).", "Measured on Mg2Ni (P6222): volume 17.17 Å³/atom (diffraction)."], "notes_on_the_results": {"notes": ["The crystal lies 44 meV per atom above another structure of this formula, a measured one (COD 1008171) in space group P6_222. That structure has a formation energy of −0.123 eV per atom and 16.7 Å³ per atom, and is listed with 18 atoms in its primitive cell. On its own mesh of k-points, that structure's gap is zero in r²SCAN.", "DFT often gives a metal weak moments that the real one lacks, so this one's may not be real."]}, "run_times": {"relaxation_and_ground_state": ["The learned potential PET-OMat, first guess at the structure, which DFT may not use (3 atoms): 7 s on 4 vCPUs (AMD EPYC).", "r²SCAN single point, 8 runs: from 3 s (3 atoms, 800 k-points, light settings) to 17 s (6 atoms, 400 k-points, spin-polarised, light settings) on 4 vCPUs, summing to 59 s.", "r²SCAN single point, 2 runs (spin-polarised): 7 s (6 atoms, 2,304 k-points) and 10 s (12 atoms, 256 k-points, light settings) on 16 vCPUs.", "r²SCAN relaxation (3 atoms, 800 k-points, spin-polarised, 8 steps): 27 s on 4 vCPUs (Intel Xeon).", "r²SCAN relaxation (3 atoms, 4,608 k-points, spin-polarised, 6 steps): 16 s on 16 vCPUs (Intel Xeon).", "r²SCAN single point with band energies (3 atoms, 4,608 k-points, bands at 349 k-points, spin-polarised): 12 s on 16 vCPUs (Intel Xeon).", "Together these used 18 vCPU-minutes."]}}